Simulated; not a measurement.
{"formula": "TmCd", "space_group": "Pm-3m", "property": "sound speeds, the Debye temperature, and rough estimates of the thermal conductivity", "method": {"name": "Christoffel's equation for sound, starting from the crystal as relaxed in revPBE+D3", "program": "dft", "run_in": "revPBE+D3", "by_quantity": ["Debye temperature, longitudinal speed of sound, transverse speed of sound: revPBE+D3, from the elastic constants"], "in_general": "The elastic constants, from strained cells in the ground state's own method, give the speeds and the Debye temperature. Cahill's model gives the conductivity of a glass, and Slack's formula a rough one for the crystal, with no scattering calculated and the anharmonicity guessed from Poisson's ratio. In our test on 51 measured crystals, with r²SCAN's elastic constants, Slack's was typically off by a factor of 2.6, either way. The ground state's own program gives the stresses. Our own scripts fit the elastic constants to them, and apply the published formulas.", "caveats": ["Our PAW files hold the 4f electrons of Tm in the core, as those of a trivalent ion, so its 4f moments and levels are left out unless a method treats that shell by name."]}, "structure": {"cell": {"a": 3.636}, "sites": [["Tm", "1a", 0, 0, 0], ["Cd", "1b", 0.5, 0.5, 0.5]], "relaxed_in": "revPBE+D3", "starting_structure": "a measured one from the Crystallography Open Database"}, "values": {"longitudinal_sound_speed_of_a_polycrystal_in_km/s": 3.35, "shear_sound_speed_of_a_polycrystal_in_km/s": 1.81, "Debye_mean_of_the_sound_speeds_in_km/s": 1.96, "highest_sound_speed_in_any_direction_in_km/s": 3.77, "lowest_sound_speed_in_any_direction_in_km/s": 1.22, "acoustic_impedance_of_a_polycrystal_in_MRayl": 32.5, "Debye_temperature_from_the_elastic_constants_in_K": 202, "least_lattice_thermal_conductivity_at_300_K_by_Cahill's_model_in_W/(m_K)": 0.45, "lattice_thermal_conductivity_at_300_K_by_Slack's_formula_in_W/(m_K)": null}, "notes_on_the_results": {"notes": ["Sound, from the elastic constants by the DFT code's revPBE+D3: in a polycrystal 3.35 km/s lengthwise and 1.81 in shear, from a bulk modulus of 66.6 GPa, a shear modulus of 31.8 GPa and a density of 9.72 g/cm³. Its acoustic impedance is 32.5 MRayl.", "The three waves' speeds in km/s are 2.97, 2.35 and 2.35 along a. Over all directions they range from 1.22 to 3.77.", "Debye temperature: 202 K, from a mean speed of 1.96 km/s, which is over the single crystal's directions and weights the slowest waves most.", "Cahill's model gives 0.45 W/(m K) at 300 K for the conductivity that its lattice would have as a glass, which is roughly the least that it could have.", "In revPBE+D3 it is a metal, whose electrons carry and scatter heat, so Slack's estimate is left out."]}, "run_times": {"this_calculation": ["revPBE+D3 relaxation in a fixed cell for the elastic constants, 2 runs (2 atoms, 22×22×22 k-mesh, 1 step): 5 to 7 s each on 16 vCPUs."]}}